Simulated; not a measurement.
{"formula": "VCuSi2", "space_group": "P4/nmm", "property": "orbital make-up of the electronic states", "method": {"name": "r²SCAN, with Löwdin's projections of the states", "program": "our DFT code", "known_error": "In our tests on 61 crystals, our DFT code and VASP agreed within 0.05 eV on a centre and 1 point on a share nine times in ten, but another choice of orbitals often changes a share by 10 to 60% of itself, and typically moves a centre by 0.1 eV, or by 0.3 for an early metal's d and 0.7 for a metal's p."}, "notes": ["Our DFT code projects the states on free atoms' orbitals, made orthogonal by Löwdin's method, and our own script averages over energy, so counts and shares are approximate.", "A shell's centre is the mean energy of the middle 80% of its filled states, over all its element's atoms, and its marks are the means around their 10% and 90% points. Its count includes its share of the bonds, so a formally empty shell has one too.", "Energies are from the Fermi level, and states are counted down to −12 eV, or −17 for V 3d and Si 3p. A shell may have gaps between its marks, so its centre is a mean and needn't be a level. Weight in a distant band can pull a mark far out, and the centre too.", "Densities of states are of both spins, and are converged to about 5%, except beside narrow peaks and in dips. Those at the Fermi level are averaged over about 0.1 eV, so beside a steep edge they take in its tail.", "The rest of the states lies in shells that aren't named, such as most elements' outer s, or in no orbital, as between the atoms. Most metals' empty p shells aren't projected on, so their neighbours' counts and shares take in part of that weight."], "structure": {"origin_choice": 2, "cell": {"a": 3.472, "c": 8.308}, "sites": [["V", "2c", 0.25, 0.25, 0.2785], ["Cu", "2a", 0.75, 0.25, 0], ["Si", "2b", 0.75, 0.25, 0.5], ["Si", "2c", 0.25, 0.25, 0.802]], "relaxed_in": "r²SCAN", "starting_structure": "a calculated one from the Open Quantum Materials Database"}, "values": {"filled_shells": {"V 3d": {"electrons_per_atom": 4.3, "centre_eV": -2.04, "lower_mark_eV": -5.6, "upper_mark_eV": -0.4}, "Cu 3d": {"electrons_per_atom": 9.7, "centre_eV": -4.01, "lower_mark_eV": -5.5, "upper_mark_eV": -2.5}, "Si 3p": {"electrons_per_atom": 2.9, "centre_eV": -4.52, "lower_mark_eV": -9.3, "upper_mark_eV": -1.5}}, "states_at_the_fermi_level_per_eV_per_atom": 0.18, "mean_states_per_eV_per_atom_in_ranges_from_the_fermi_level": {"−1.5 to 0 eV": 0.51, "−0.3 to 0 eV": 0.34, "0 to 0.3 eV": 0.092, "0 to 1.5 eV": 0.47}, "shares_at_the_fermi_level_percent": {"V 3d": 84, "Si 3p": 7, "Cu 3d": 3, "the rest": 5}, "states_at_the_fermi_level_per_eV_per_atom_of_its_element": {"V 3d": 0.59, "Cu 3d": 0.022, "Si 3p": 0.026}}, "ground_state": {"method": "r²SCAN", "program": "our DFT code", "energy_above_hull_meV_per_atom": 32, "magnetic_order": "none"}, "notes_on_the_results": {"notes": ["Within 1.5 eV of the Fermi level the density of states, per eV and atom and averaged over about 0.1 eV, is highest (1.29) at +1.40 eV. Within 1.5 eV of the Fermi level it is lowest (0.077) at +0.20 eV."]}, "run_times": {"this_property": ["Our DFT code, r²SCAN single point with density of states (8 atoms, 500 k-points, 2,888-point k-mesh for the density of states): 23 s on 4 vCPUs (AMD EPYC)."]}}